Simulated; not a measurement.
{"formula": "BaBiBS4", "space_group": "C2/m", "property": "electronic permittivity and Born charges", "method": {"name": "HSE06 perturbation theory, with the ions held, on the structure from r²SCAN", "program": "dft", "known_error": "In our tests of HSE06 on 19 crystals without moments, the electronic permittivity was typically 2% from the measured one, and at worst 35% too low."}, "notes": ["The indices and the reflectance, at normal incidence, hold well below the gap and above the vibrations, and the polarisability is by Clausius and Mossotti's relation. A single permittivity is a mean over directions, and the single index and the reflectance follow from the mean electronic permittivity. The principal indices are listed lowest first, and the birefringence is their spread.", "Tensors have x along a and y in the plane of a and b, and a Born tensor is that of the atom at its site's listed position, with a row for each direction of the field. An element's sites are numbered in the structure's order.", "The values leave out spin–orbit coupling.", "The remaining notes are on the crystal's structure and ground state.", "Without spin–orbit coupling, the gap in r²SCAN of a compound of Pb, Bi or Po can be far wider than the real one, as it is in PbTe and Bi₂Te₃.", "With spin–orbit coupling a gap in r²SCAN is usually too narrow, so it needn't be nearer the real one than the gap without."], "caution": "Some of these results are doubtful; see the notes after them.", "structure": {"cell": {"a": 15.172, "b": 6.268, "c": 7.675, "beta": 101.29}, "sites": [["Ba", "4i", 0.1806, 0, 0.1902], ["Bi", "4i", 0.4516, 0, 0.2419], ["B", "4i", 0.1041, 0, 0.6558], ["S", "4i", 0.0348, 0, 0.8199], ["S", "4i", 0.3397, 0, 0.9545], ["S", "8j", 0.1395, 0.2478, 0.5707]], "relaxed_in": "r²SCAN", "starting_structure": "a measured one from the Crystallography Open Database"}, "values": {"electronic_permittivity": 5.57, "refractive_index": 2.36, "principal_refractive_indices": [2.109, 2.271, 2.665], "birefringence": 0.555, "reflectance_below_the_gap": 0.164, "electronic_polarisability_Å3_per_formula_unit": 25.8, "electronic_permittivity_tensor": [[4.59, 0, -0.28], [0, 7.1, 0], [-0.28, 0, 5.02]], "born_charges_e": [{"site": "Ba", "mean": 2.85, "tensor": [[3.24, 0, -0.12], [0, 2.55, 0], [-0.09, 0, 2.76]]}, {"site": "Bi", "mean": 3.63, "tensor": [[2.05, 0, -0.18], [0, 5.54, 0], [-0.11, 0, 3.3]]}, {"site": "B", "mean": 1.41, "tensor": [[0.61, 0, -0.78], [0, 2.96, 0], [-0.72, 0, 0.66]]}, {"site": "S1", "mean": -2.13, "tensor": [[-1.5, 0, 0.47], [0, -3.41, 0], [0.36, 0, -1.47]]}, {"site": "S2", "mean": -2.04, "tensor": [[-1.9, 0, -0.01], [0, -1.88, 0], [-0.5, 0, -2.34]]}, {"site": "S3", "mean": -1.86, "tensor": [[-1.25, -0.03, 0.31], [0.4, -2.88, -0.48], [0.53, -0.16, -1.45]]}]}, "ground_state": {"method": "r²SCAN", "program": "dft", "energy_above_hull_meV_per_atom": 0, "magnetic_order": "none"}, "notes_on_the_results": {"notes": ["The structure's stability wasn't tested in HSE06. In r²SCAN a vibration at Γ is imaginary, at 24i cm⁻¹."]}, "run_times": {"this_property": ["HSE06 single point (14 atoms, 15 k-points): 44 s on 16 vCPUs (Intel Xeon).", "HSE06 DFPT permittivity and Born charges with their ground state (14 atoms, 15 k-points): 8.7 min on 16 vCPUs (AMD EPYC).", "HSE06 DFPT permittivity and Born charges with their ground state (14 atoms, 50 k-points): 11 min on 32 vCPUs (AMD EPYC).", "r²SCAN DFPT permittivity and Born charges with their ground state (14 atoms, 15 k-points): 63 s on 16 vCPUs (Intel Xeon).", "r²SCAN DFPT permittivity and Born charges with their ground state (14 atoms, 48 k-points, 48-point k-mesh for the field's response in a reduced basis): 59 s on one H100 GPU.", "Together these used 8.4 vCPU-hours and 59 s of an H100."]}}